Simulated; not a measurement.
{"formula": "Ga2ZrI4Br2", "space_group": "C2/m", "property": "Bader charges", "method": {"name": "r²SCAN+rVV10, with Bader's analysis of the density", "program": "our DFT code", "known_error": "In our tests on over 100 crystals, our DFT code's and VASP's mean charges of an element differed by 0.01 e in the median, and by about 0.3 e at most, in perchlorates, where our DFT code's match a calculation with all the electrons."}, "notes": ["A Bader charge is not an oxidation state: in a salt it's usually smaller, and in an alloy it also counts how the atoms share the space.", "Our own script averages the atoms' charges, and gives any maximum of the density on a bond between two like atoms of a non-metal or metalloid to those atoms.", "The values leave out spin–orbit coupling.", "The remaining notes are on the crystal's structure and ground state.", "The gap of a halide in r²SCAN+rVV10 is typically 25 to 35% too narrow, by our tests."], "structure": {"cell": {"a": 12.925, "b": 7.971, "c": 6.681, "beta": 104.48}, "sites": [["Ga", "4i", 0.2761, 0, 0.786], ["Zr", "2a", 0, 0, 0], ["I", "8j", 0.0977, 0.2512, 0.7998], ["Br", "4i", 0.1675, 0, 0.3121]], "relaxed_in": "r²SCAN+rVV10", "starting_structure": "a calculated one from the Alexandria database"}, "values": {"mean_charges_e": {"Ga": 0.62, "Zr": 2.1, "I": -0.52, "Br": -0.64}, "mean_basin_volumes_Å3": {"Ga": 28.8, "Zr": 13.7, "I": 45.8, "Br": 37.9}}, "ground_state": {"method": "r²SCAN+rVV10", "program": "our DFT code", "energy_above_hull_meV_per_atom": 77, "magnetic_order": "none"}, "run_times": {"this_property": ["Our DFT code, r²SCAN+rVV10 single point with Bader charges (9 atoms, 135 k-points): 9 s on 16 vCPUs (AMD EPYC)."]}}